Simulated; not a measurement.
{"formula": "TiTa3C4", "space_group": "Pm-3m", "property": "phonon-limited electrical resistivity", "method": {"name": "Harmonic phonons and their coupling to the electrons by linear response in r²SCAN, without spin–orbit coupling, and then the Boltzmann equation, whose result our own script scales to the converged plasma energy", "program": "dft", "known_error": "In our tests it gave 0.35 to 1.6 times the measured resistivities of 37 compounds, and typically 0.85 times."}, "notes": ["The mesh of phonons stands for a supercell 13 Å wide. The electrons' smearing of 0.4 eV, with which the phonons were calculated, can hide a weak charge-density wave. For the sums over the Fermi surface, the phonons and their coupling were interpolated onto a much denser mesh.", "The wire is a square one along an edge of the cubic cell, whose walls scatter every electron diffusely. Wires in other directions may differ: in our two tests on cubic metals, they gave up to 7% more in NiAl, and about twice as much in ReO₃.", "Spin–orbit coupling is left out, which may matter with Ta.", "In our tests on 20 superconductors, λ in r²SCAN was typically 1.5 times the value inferred from experiment."], "values": {"resistivity_300K_microohm_cm": 16, "resistivity_rise_300K_percent_per_K": 0.42, "resistivity_77K_microohm_cm": 2.0, "resistivity_of_8nm_wire_along_best_of_three_axes_300K_microohm_cm": 21, "current_weighted_mean_free_path_300K_nm": 5.2, "drude_lifetime_300K_fs": 5.8, "electronic_thermal_conductivity_by_wiedemann_franz_300K_W_per_m_K": 46, "plasma_energy_eV": 7.3, "root_mean_square_fermi_speed_1e6_m_per_s": 0.87, "states_of_both_spins_at_fermi_level_per_eV_per_atom": 0.29, "electron_phonon_coupling_lambda": 0.64, "transport_electron_phonon_coupling": 0.85, "phonon_energy_below_which_half_of_the_transport_coupling_lies_meV": 18, "phonon_energy_below_which_half_of_the_resistivity_at_77K_lies_meV": 14}, "structure": {"cell": {"a": 4.433}, "sites": [["Ti", "1a", 0, 0, 0], ["Ta", "3c", 0, 0.5, 0.5], ["C", "1b", 0.5, 0.5, 0.5], ["C", "3d", 0.5, 0, 0]], "relaxed_in": "r²SCAN", "starting_structure": "a calculated one from the Alexandria database"}, "ground_state": {"method": "r²SCAN", "program": "dft", "energy_above_hull_meV_per_atom": 1, "magnetic_order": "none"}, "notes_on_the_results": {"notes": ["In μΩ cm, the resistivity is 1207 times the transport coupling, λ_tr, over the square of the plasma energy in eV, times 0.85 for how fully 300 K excites the phonons, and times 0.96 for the rest: the current favours the states that scatter least, and the bands change within kT of the Fermi level. The rise with temperature and the value at 77 K are by Ziman's formula, which at 77 K lay 10 to 80% above the full Boltzmann equation in our tests.", "The mean free path isn't scaled to the converged plasma energy, and its convergence with the mesh for the Fermi surface wasn't checked. With an eighth of the points on the mesh for the Fermi surface, the resistivity comes out within 1%, and the wire's differs by 3%. The density of states on the mesh for the Fermi surface is 6% below the converged one, so λ is probably about as much too low. The figure that is given for the states at the Fermi level is the converged one, and not the mesh's. The phonons' own mesh wasn't refined. The phonons were calculated directly at none of the wavevectors that would double the primitive cell, so an instability there could be missed."]}, "run_times": {"this_property": ["r²SCAN single point, 2 runs (8 atoms): 4 s (5×5×5 k-mesh) and 7 s (11×11×11 k-mesh) on 4 vCPUs (AMD EPYC).", "r²SCAN relaxation (8 atoms, 500 k-points, 2 steps): 5 s on 4 vCPUs (AMD EPYC).", "r²SCAN DFPT electron–phonon coupling with its ground state, Boltzmann resistivity and Eliashberg equations (8 atoms, 9×9×9 k-mesh, 3×3×3 q-mesh, 18×18×18 fine k- and q-mesh): 42 min on 60 vCPUs (Intel Xeon).", "Together these used 42 vCPU-hours."]}}